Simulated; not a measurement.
{"formula": "LaCuF5", "space_group": "C2/c", "property": "effective masses", "method": {"name": "r²SCAN without spin–orbit coupling or phonons, as the bare bands' conductivity masses, averaged over each edge's carriers at 300 K", "program": "The DFT code and BoltzTraP2 26.3.1"}, "notes": ["A carrier's mass is the harmonic mean over directions.", "The distance to the next band is the least at one k-point, among the states within 0.1 eV of the edge.", "The moments are held in their order, which a real crystal may have lost at 300 K. Another order, even of nearly the same energy, can halve or double a heavy mass.", "Values are capped at 50 mₑ. A heavier mass is only rough, and the interpolation's noise can make it far too light.", "Coordinates of k are in the reciprocal axes of the conventional cell.", "The remaining notes are on the crystal's structure and ground state.", "r²SCAN can choose the wrong magnetic order, or give one to a crystal that really has none."], "caution": "Some of these results are doubtful; see the notes after them.", "structure": {"cell": {"a": 9.134, "b": 7.031, "c": 7.74, "beta": 114.53}, "sites": [["La", "4e", 0, 0.4384, 0.25], ["Cu", "4a", 0, 0, 0], ["F", "4e", 0, 0.0898, 0.25], ["F", "8f", 0.0185, 0.3141, 0.9684], ["F", "8f", 0.2219, 0.0335, 0.6158]], "relaxed_in": "r²SCAN", "starting_structure": "a calculated one from the Alexandria database"}, "values": {"electron_mass_mₑ": 23, "electron_masses_by_direction_mₑ": {"along c": 18, "normal to the bc plane": 22, "along b": 32}, "electron_density_of_states_mass_mₑ": 21, "effective_density_of_conduction_states_at_300_K_per_cm3": 2.4e+21, "conduction_bottom_at": "zone-boundary point k = (0, 0, 0.5)", "distance_to_the_next_conduction_band_of_its_spin_eV": 3.23, "hole_mass_mₑ": 13, "hole_masses_by_direction_mₑ": {"along c": 7.4, "along b": 11, "normal to the bc plane": "over 50"}, "hole_density_of_states_mass_mₑ": 14, "effective_density_of_valence_states_at_300_K_per_cm3": 1.3e+21, "valence_top_at": "zone-boundary point k = (0.5, 0.5, 0)", "distance_to_the_next_valence_band_of_its_spin_eV": 0.65}, "ground_state": {"method": "r²SCAN", "program": "dft", "energy_above_hull_meV_per_atom": 106, "magnetic_order": "antiferromagnetic"}, "notes_on_the_results": {"notes": ["Holes, whose edge lies at the zone-boundary point k = (0.5, 0.5, 0): 7.41 mₑ along c, 10.7 along b and 150 normal to the bc plane, with a harmonic mean of 12.8. Their density-of-states mass, with all bands and valleys, is 13.7 mₑ. At the edge's own wavevector, the next band of its spin lies 0.76 eV lower. Among the states within 0.1 eV of the edge, that vertical distance falls to about 0.65 eV.", "HSE06 puts the conduction bottom near k = (0.64, 0, −0.34), so the electrons' masses may differ from these.", "The gap of these bands, 1.48 eV, is well under HSE06's, 4.85, but HSE06 can overstate the gaps of such compounds, so either may be the nearer.", "The remaining notes are on the crystal's structure and ground state.", "Without a U, the gap in r²SCAN of a compound with moments on an open d shell can be several times too narrow."], "on_the_method": {"known_error": "We have no test on magnets or on bands as narrow as its electrons' and holes', whose masses depend strongly on the functional, and whose real carriers often hop as small polarons."}}, "run_times": {"this_property": ["r²SCAN single point with band energies, 5 runs (14 atoms, 192 k-points, spin-polarised): from 20 s (bands at 1 k-point) to 45 s (bands at 320 k-points) on 16 vCPUs (AMD EPYC), summing to 2.9 min.", "BoltzTraP2, band interpolation and Boltzmann transport (14 atoms, 4 bands, 386 irreducible k-points): 4 s on 4 vCPUs (AMD EPYC).", "Together these used 47 vCPU-minutes."]}}